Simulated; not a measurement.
{"fragment": "SiClI2", "formula": "SiClI2", "face": "CoSi₂(111)", "about": "Part of a network of reactions for the thermal atomic layer deposition of CoSi2 on itself. The slab was cut from the crystal at rev-vdW-DF2's lattice (a = 5.349 Å), and is 10.7 Å thick, with its lowest 50% of atoms held and Si outermost. In rev-vdW-DF2 it had the lowest surface energy of 18 endings of 9 low-index faces that aren't polar, each in its smallest cell, at chemical potentials midway between those of the film's equilibria with its two neighbouring solids. In rev-vdW-DF2's tests of this slab with Cl, CO and an adatom, a finer k-mesh than the energies' moved an energy of adsorption by up to 0.02 eV (1.6%), a wider cell (where the site was the same) by 0.01 eV (1.2%), and more held layers by 0.09 eV (7.5%), where the percentages are of those energies' mean size.", "method": "Plane-wave PAW DFT. rev-vdW-DF2 made the structures and vibrations, from starts that learned potentials proposed, and r²SCAN+rVV10, optB88-vdW and RPBE are single points on those structures. optB88-vdW is close kin to rev-vdW-DF2, so their agreement shows little, and RPBE has no dispersion, so it binds large fragments too weakly. A star marks what is adsorbed. Each fragment is alone in its cell on a clean face, where a film that grows is crowded and rough. Energies are electronic, with no zero-point energy unless they say so. The slab is Co36Si72, with its lowest 54 atoms held, in a cell of 1.12 nm² by 27.5 Å, with a dipole correction. Its k-mesh is 2×2 shifted for structures and 3×3 shifted for energies, which are extrapolated from a Gaussian smearing of 0.2 eV. Each energy had a search for lower electronic states. rev-vdW-DF2's also tested for a magnet, and the other methods have spin only where it found one. Free molecules and solids were relaxed in rev-vdW-DF2 too, in cells and meshes of their own, and each method has one cutoff for them and the slab. Atoms count as bonded within 1.22 times the sum of their covalent radii plus 0.1 Å, and hollows of different stacking aren't told apart. Wavenumbers are with the slab held still, so by the reduced mass the stretch of a bond to one of its atoms is too low, by up to about half where that atom is much the lighter.", "search": "The learned potential PET-MAD relaxed 112 starts, which were made by docking it at random sites. It then tried 64 changes to the lowest. Another learned potential relaxed 144 more starts. DFT relaxed 5 of the proposed structures.", "known_errors": ["Against 9 binding energies of H, O and small molecules on Ru, Rh and Ir, derived from measurements, the mean absolute error was 0.33 eV (29% of the mean size) in rev-vdW-DF2, 0.49 (43%) in r²SCAN+rVV10, 0.33 (29%) in optB88-vdW and 0.29 (25%) in RPBE. In rev-vdW-DF2, all of them were too strong. RPBE's error is mostly that of NH₃ and two alkanes, which it binds too weakly or not at all. In rev-vdW-DF2, 7 differences between them of over 0.2 eV (0.61 on average) were 25% off, and 100% had the right sign. So rev-vdW-DF2 missed our pass mark (0.2 eV and 25%, with differences under 50% off and 85% right in sign). Trends between faces are barely tested. No measured case had a halogen, a precursor or a large ligand, or was on Mo or a compound.", "A random 75 early fragments were searched again, about three times as hard and from another seed. In rev-vdW-DF2 that found a state over 0.1 eV lower (3% of a mean formation energy) in 6 of them, by at most 0.8 eV. The larger ones among them had had about 50 to 65 starts on PET-MAD, where later ones have 112."], "first_starts_that_became_something_else_on_PET-MAD": {"SiClI* + I*": 13, "SiI* + Cl* + I*": 3, "SiI2* + Cl*": 1}, "formation_energy_eV": {"reaction": "HCl(g) + SiH4(g) + 2 HI(g) → SiClI2* + 3.5 H2(g)", "rev-vdW-DF2": -3.47, "r²SCAN+rVV10": -3.64, "optB88-vdW": -3.5, "RPBE": -2.15, "range": "1.49 eV, 47% of their mean size (0.17 eV without RPBE)", "signs": "agree"}, "in_rev-vdW-DF2": {"bonded": "Si to 1 Co and 2 Si", "bonds_to_the_slab_Å": {"Si2–Co(s)": [2.25], "Si2–Si(s)": [2.87, 2.92]}, "own_bonds_Å": {"Cl1–Si2": 2.11, "Si2–I3": 2.56, "Si2–I4": 2.54}, "bader_charge_e": -0.12, "bader_charges_e": {"Cl1": -0.72, "Si2": 1.36, "I3": -0.37, "I4": -0.39}, "work_function_eV": {"clean": 5.15, "with_it": 5.24}, "d_band_centre_of_the_bonded_atoms_when_clean_eV": -1.26, "largest_move_of_a_slab_atom_Å": 0.26, "wavenumbers_cm-1": "8 21 27 57 60 90 117 118 173 297 334 462", "poses_and_their_eV_above_it_on_the_structures_mesh": [["Si to 1 Co and 2 Si", 0.0], ["Si to 1 Co and 1 Si", 0.01], ["Si to 1 Co and 2 Si; I to 1 Co and 1 Si (×2)", 0.29], ["Si to 1 Si", 0.34]], "structure_Å": "Cl1 0.00 0.00 2.85; Si2 -1.09 -1.49 1.83; I3 -0.03 -3.55 2.94; I4 -3.32 -1.43 3.05; Co(s) -1.15 -1.49 -0.42; Si(s) 0.80 -2.62 -0.01; Si(s) -1.16 0.77 -0.02"}, "run_times": ["a search for a fragment's poses with the learned potential PET-MAD (112 atoms): 480 s on 16 vCPUs (AMD EPYC).", "relaxations with a learned potential, and not DFT (112 atoms): 15 s on one shared H100.", "rev-vdW-DF2 relaxation of a slab, 6 runs (108 to 112 atoms): 32 to 579 s each on 16 vCPUs (AMD EPYC, Intel Xeon).", "rev-vdW-DF2 single point on a slab, with a search for lower electronic states, 4 runs (108 to 112 atoms): 19 to 787 s each on 16 vCPUs (AMD EPYC, Intel Xeon).", "r²SCAN+rVV10 single point on a slab, with a search for lower electronic states, 2 runs (108 to 112 atoms): 115 to 619 s each on 16 vCPUs (AMD EPYC, Intel Xeon).", "optB88-vdW single point on a slab, with a search for lower electronic states, 2 runs (108 to 112 atoms): 45 to 61 s each on 16 vCPUs (AMD EPYC).", "RPBE single point on a slab, with a search for lower electronic states, 2 runs (108 to 112 atoms): 34 to 96 s each on 16 vCPUs (AMD EPYC, Intel Xeon).", "rev-vdW-DF2 force constants of an adsorbate by finite differences in the DFT code (112 atoms): 357 s on 16 vCPUs (AMD EPYC)."]}